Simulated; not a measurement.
{"formula": "Y2CoCu", "space_group": "P2_1/m", "property": "a calculation that gave no result", "of": {"calculation": "the spins' linear response", "settings": {"transition": "Néel", "functional": "r2SCAN"}}, "method": {"name": "the spins' linear response, for the crystal as relaxed in r²SCAN", "program": "dft"}, "notes": ["The remaining notes are on the crystal's structure and ground state.", "r²SCAN puts the magnetic metals Cr, Fe and Co too low in energy beside many of their compounds, so one that has been made can seem unstable, most of all where that element is among its competing phases.", "r²SCAN can give a metal moments that are too large, or that the real one lacks, and can choose the wrong order."], "caution": "The crystal's structure or ground state is in some doubt; see the notes after the results.", "structure": {"cell": {"a": 5.779, "b": 3.957, "c": 7.934, "beta": 110.8}, "sites": [["Y", "2e", 0.2149, 0.25, 0.4353], ["Y", "2e", 0.2199, 0.25, 0.9239], ["Co", "2e", 0.6269, 0.25, 0.2808], ["Cu", "2e", 0.6387, 0.25, 0.7844]], "relaxed_in": "r²SCAN", "starting_structure": "a calculated one from the Alexandria database"}, "ground_state": {"method": "r²SCAN", "program": "dft", "energy_above_hull_meV_per_atom": 65, "magnetic_order": "antiferromagnetic"}, "notes_on_the_results": {"notes": ["The calculation in r²SCAN gave no ordering temperature. The response couldn't be completed, as happens where a moment dies on the finer mesh or the state is unstable, so there are no values.", "The remaining notes are on the crystal's structure and ground state.", "Another structure of this formula, one built by analogy in space group Fm-3m, lies 11 meV per atom below the crystal."]}, "run_times": {"this_calculation": ["r²SCAN single point (8 atoms, 96 k-points, spin-polarised, light settings): 26 s on 4 vCPUs (AMD EPYC).", "r²SCAN single point with exchange couplings, stopped by an error (8 atoms, 588 k-points, spin-polarised): 5.0 min on 16 vCPUs (AMD EPYC).", "Together these used 82 vCPU-minutes."]}}